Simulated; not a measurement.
{"formula": "LaIrSn2", "space_group": "Cmcm", "property": "relaxed structure and formation energy", "method": {"name": "r²SCAN", "program": "dft", "known_error": "On alloys and other crystals with few anions or none in our tests, it missed measured formation enthalpies by 0.05 eV per atom and volumes by 1.5% on average. Its competing phases and elements may have used any of our builds. Put on one zero, their energies agreed within 0.13 meV per atom in nine of ten, but about one magnetic run in fifty ended in another state."}, "notes": ["A learned potential took the relaxation's first steps, and DFT finished it. No distortion of lower symmetry was looked for, except any that an order of spins or orbitals brings, so the crystal may be unstable against one.", "The values with spin–orbit coupling rest on a further run, with no atom moved. All the others leave it out.", "The hull is built from a list of measured and predicted phases of these elements, in the same method. Most of those were relaxed by a learned potential and then loosely by DFT, which in a few left the potential's cell as it was.", "In our tests the cohesive energies of 22 transition metals missed by 0.4 eV per atom on average, and a compound carries its elements' errors in proportion.", "The states at the Fermi level are averaged over about 0.1 eV.", "A label such as Sn1 counts that element's sites, in the structure's order.", "The formation energy is relative to double hcp La, fcc Ir and grey Sn.", "r²SCAN puts grey tin, the reference for Sn, about 0.1 eV per atom too far below white tin, the metal (against the real difference in Mehl et al., arXiv:2010.07168). So a metal's formation energy can be about 0.1 eV too high for each Sn atom, as our fit to measured intermetallics also finds, with a wide scatter. That changes its energy above the hull only where elemental Sn is a competing phase."], "structure": {"cell": {"a": 4.564, "b": 19.001, "c": 4.627}, "sites": [["La", "4c", 0, 0.1139, 0.25], ["Ir", "4c", 0, 0.322, 0.25], ["Sn", "4c", 0, 0.4566, 0.25], ["Sn", "4c", 0, 0.749, 0.25]], "relaxed_in": "r²SCAN", "before_relaxation": {"source": "a calculated one from the Alexandria database", "space_group": "Cmcm", "cell": {"a": 4.563, "b": 19.152, "c": 4.676}, "sites": [["La", "4c", 0, 0.114, 0.25], ["Ir", "4c", 0, 0.3227, 0.25], ["Sn", "4c", 0, 0.4573, 0.25], ["Sn", "4c", 0, 0.7487, 0.25]]}}, "values": {"formation_energy_eV_per_atom": -0.766, "energy_above_hull_meV_per_atom": 13, "cohesive_energy_eV_per_atom": 5.16, "band_gap_eV": 0.0, "states_at_fermi_level_per_eV_per_atom": 0.44, "unenhanced_sommerfeld_coefficient_mJ_per_K2_per_mol_of_atoms": 1.04, "density_g_per_cm3": 9.41, "volume_Å3_per_atom": 25.08, "magnetic_order": "none", "formation_energy_with_spin_orbit_eV_per_atom": -0.759, "band_gap_with_spin_orbit_eV": 0.0, "states_at_fermi_level_with_spin_orbit_per_eV_per_atom": 0.45, "dimensions_of_bonding": 3, "is_polar": false, "nearest_neighbours_Å": {"Ir–Sn": 2.56, "La–Sn": 3.43}, "neighbours": {"La": "10 Sn at 3.43 to 3.76 Å and 4 Ir at 3.47 Å", "Ir": "5 Sn (1 at 2.56, 2 at 2.67 and 2 at 2.68 Å) and 4 La at 3.47 Å", "Sn1": "1 Ir at 2.56 Å, 2 Sn at 2.84 Å and 6 La (4 at 3.52 and 2 at 3.76 Å)", "Sn2": "4 Ir (2 at 2.67 and 2 at 2.68 Å), 4 Sn at 3.25 Å and 4 La (2 at 3.43 and 2 at 3.48 Å) [distorted cuboctahedron]"}, "lowest_mixture_of_other_formulas": [{"formula": "La5Ir4Sn10", "space_group": "P4/mbm", "share_of_atoms": 0.594, "formation_energy_eV_per_atom": -0.768, "structure_is_from": "the Materials Project"}, {"formula": "La2Ir3Sn5", "space_group": "Cmc2_1", "share_of_atoms": 0.312, "formation_energy_eV_per_atom": -0.696, "structure_is_from": "Alexandria"}, {"formula": "LaIrSn", "space_group": "P-62m", "share_of_atoms": 0.094, "formation_energy_eV_per_atom": -0.883, "structure_is_from": "the Materials Project"}], "energy_above_that_mixture_meV_per_atom": -10}, "notes_on_the_results": {"notes": ["The crystal lies 13 meV per atom above another structure of this formula, one built by analogy with a form of LaRhSn₂, in space group Cmcm too but with its atoms arranged differently. That structure has a formation energy of −0.779 eV per atom and 24.4 Å³ per atom, and is listed with 16 atoms in its primitive cell. On its own mesh of k-points, that structure's gap is zero in r²SCAN.", "No lower state came from starting with parallel or opposed spins."]}, "run_times": {"relaxation_and_ground_state": ["The learned potential PET-MAD, first guess at the structure, which DFT may not use (8 atoms): 11 s on 4 vCPUs (Intel Xeon).", "r²SCAN single point, 8 runs (8 atoms): from 11 s (160 k-points, light settings) to 44 s (540 k-points) on 4 vCPUs (Intel Xeon), summing to 3.3 min.", "r²SCAN single point, 4 runs (16 atoms, spin-polarised, light settings): from 11 s (80 k-points) to 1.8 min (144 k-points) on 16 vCPUs, summing to 2.7 min.", "r²SCAN relaxation, 2 runs (8 atoms, 5 steps): 6 s (216 k-points) and 17 s (540 k-points) on 16 vCPUs (AMD EPYC).", "r²SCAN single point with band energies (8 atoms, 280 k-points, bands at 214 k-points): 11 s on 16 vCPUs (Intel Xeon).", "r²SCAN single point with density of states (8 atoms, 100 k-points, 800-point k-mesh for the density of states): 26 s on 4 vCPUs (Intel Xeon).", "r²SCAN+SOC single point with density of states (8 atoms, 100 k-points, 800-point k-mesh for the density of states): 33 s on 16 vCPUs (Intel Xeon).", "Together these used 76 vCPU-minutes."]}}